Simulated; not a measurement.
{"step": "Zn(C2H5)2* → Zn(C2H5)* + C2H5*", "covered_by": "Cl*, 7 in the cell, or 6.8 a nm²", "face": "Ir(111)", "about": "Part of a network of reactions for the thermal atomic layer deposition of Ir on itself. The slab was cut from the crystal at rev-vdW-DF2's lattice (a = 3.859 Å), and is 11.1 Å thick, with its lowest 67% of atoms held. In rev-vdW-DF2's tests of this slab with Cl, CO and an adatom, a finer k-mesh than the energies' moved an energy of adsorption by up to 0.02 eV (1.0%), a wider cell (where the site was the same) by 0.05 eV (2.3%), and more held layers by 0.06 eV (2.9%), where the percentages are of those energies' mean size.", "method": "Plane-wave PAW DFT in our DFT code. rev-vdW-DF2 made the structures and vibrations, from starts that learned potentials proposed, and r²SCAN+rVV10, optB88-vdW and RPBE are single points on those structures. optB88-vdW is close kin to rev-vdW-DF2, so their agreement shows little. RPBE has no dispersion, so it binds large fragments too weakly, to the slab and to each other. A star marks what is adsorbed. Energies are electronic, with no zero-point energy unless they say so. PET-MAD ran with D3 dispersion. The slab is Ir96, with its lowest 64 atoms held, in a cell of 1.03 nm² by 30 Å, with a dipole correction. Its k-mesh is 2×2 shifted for structures and 3×3 shifted for energies, which are extrapolated from a Gaussian smearing of 0.2 eV. Each energy had a search for lower electronic states. rev-vdW-DF2's also tested for a magnet, and the other methods have spin only where it found one. In a bond or a structure the slab's atoms are marked (s) and the layer's (l), and z is from the slab's highest atom under the layer alone. Atoms count as bonded within 1.22 times the sum of their covalent radii plus 0.1 Å, and hollows of different stacking aren't told apart. Wavenumbers are with the slab held still, so by the reduced mass the stretch of a bond to one of its atoms is too low, by up to about half where that atom is much the lighter. The layer is held still too, so the stretch of a heavy atom's bond to one of its light atoms can be several times too low. The layer's copies are spectators, and whatever the equation names is added to them. Every structure has that same count, which stay whole on the slab but are arranged anew, and its energy is taken against the layer alone, as its own search arranged it, which needn't be the lowest way. What is added can squeeze the spectators into the rest of a small cell, which can cost more than on a wide face at this coverage. Only a metal atom that is added, bare or in a complex, may bond to spectators, and not if one of its ligands is their like. Any other bond to one counts as another species, and so as another step. Whether such a layer would form, or last at a process's temperature, isn't tested here. Each reactant and product is at its lowest found, in a cell of its own with the whole layer. But Zn(C2H5)2* was sought by landing the free molecule, so a lower form may lie behind a barrier. A path may pass through such a form, and the values still count from the given one.", "the_layer_alone_in_rev-vdW-DF2": {"copies_by_their_bonds": {"Cl to 2 Ir": 4, "Cl to 3 Ir": 2, "Cl to 1 Ir": 1}}, "search": "The learned potential PET-MAD began 18 scans and 40 guesses with the bonds half made, tried tops in 112 further arrangements of the spectators, and refined the lowest. DFT tried 3 of its lowest paths, and a lower one may exist. Moves between sites, of the spectators too, are taken to be faster than the step.", "known_errors": ["Against 15 barriers of small molecules on Ru, Rh, Ir and NiAl, derived from measurements (three are those of functionals that match molecular beams, one of them RPBE), the mean absolute error was 0.41 eV (46% of the mean size) in rev-vdW-DF2, 0.50 (55%) in r²SCAN+rVV10, 0.35 (39%) in optB88-vdW and 0.16 (18%) in RPBE. On average rev-vdW-DF2 put the 7 from the gas 0.56 eV (77%) too low, the 5 splittings on the surface 0.29 eV (31%) too low and the 3 recombinations 0.28 eV (22%) too high. In rev-vdW-DF2, 29 differences between them of over 0.2 eV (0.87 on average) were 58% off, and 86% had the right sign. So rev-vdW-DF2 missed our pass mark (0.2 eV and 25%, with differences under 50% off and 85% right in sign). RPBE met it. Trends between faces are barely tested. No measured case had a halogen, a precursor or a large ligand, or was on Mo or a silicide.", "In all 26 whole reactions that were checked against tabulated enthalpies (of metal halides, carbonyls and RuO₄), all four methods put the way from the gaseous precursor to the film too far uphill, by a mean 1.6 to 1.9 eV a molecule (47% to 57% of the mean size). Their spread doesn't show this error, and how it's shared among the steps is unknown.", "That check is of clean faces. Among spectators only two values were checked, water's binding among O on Ru and CO's barrier to burning among O on Rh (with 0.44 of a layer, against the measured 0.5), and the mean absolute error was 0.18 eV (20% of the mean size) in rev-vdW-DF2, 0.33 (37%) in r²SCAN+rVV10, 0.18 (21%) in optB88-vdW and 0.27 (30%) in RPBE. These are too few for a pass.", "A lower arrangement may exist. A fragment that is no step's reactant has seldom had such a start.", "Of 161 random states and tops on covered faces, a search twice as long from another seed found one lower by over 0.1 eV for 29 (18%), by 1.12 eV at most, and only a higher one for 25. It found one for 1 of the 2 that had none.", "In 14 random cases with no spin in the narrower cells, VASP's r²SCAN+rVV10 gave the saddles' heights over their two ends within 0.008 eV of this program's on average (1.0% of their mean size), and 0.04 eV at worst."], "outcome": "The top is a saddle that was converged on DFT's forces, with a negative curvature along its mode. DFT relaxations from its two sides gave the structures before and after it. Those could stop at 0.05 eV/Å, so either may be a shelf and no true minimum. The saddle's mode hardly changes the reacting Zn–C distance, so it's mainly another motion, such as a turn, a slide or an approach to the slab.", "top_above_the_reactants_eV": {"covered": {"rev-vdW-DF2": 0.02, "r²SCAN+rVV10": -0.03, "optB88-vdW": 0.02, "RPBE": 0.11, "range": "0.14 eV, of values near zero (0.05 eV without RPBE)"}, "clean": {"rev-vdW-DF2": 0.03, "r²SCAN+rVV10": 0.11, "optB88-vdW": 0.01, "RPBE": 0.03}}, "top_above_the_free_molecule_eV": {"covered": {"rev-vdW-DF2": -1.19, "r²SCAN+rVV10": -1.54, "optB88-vdW": -1.37, "RPBE": 0.53, "range": "2.07 eV, 179% of their mean size (0.35 eV without RPBE)", "signs": "differ, but only by RPBE's"}, "clean": {"rev-vdW-DF2": -1.84, "r²SCAN+rVV10": -2.41, "optB88-vdW": -1.8, "RPBE": -0.01}}, "rise_of_the_top_from_the_clean_face_eV": {"rev-vdW-DF2": 0.64, "r²SCAN+rVV10": 0.87, "optB88-vdW": 0.43, "RPBE": 0.54, "range": "0.44 eV, 71% of their mean size (0.44 eV without RPBE)", "signs": "agree"}, "entrance": "PET-MAD pressed the molecule through the layer onto the slab and lifted it off in several ways, and DFT relaxed only the highest point of the lowest one or two, with the height of its centre held and springs that keep its bonds from stretching far, which can raise it. A point whose layer then moved by over 0.8 Å is passed over, so the easiest way in may be lower. It lay 3.3 Å from the slab, and at -0.39 eV against the free molecule in rev-vdW-DF2. So no clear barrier over the gas was seen, but the potential may hide one further in. The layer moved by up to 0.5 Å in that relaxation, so a point further in may lie higher.", "rates": {"about": "By transition-state theory, at kT/h over the highest in free energy of the top and the two sides, with no tunnelling, diffusion or count of equivalent paths. Where two fragments meet, a constant is per site, and is to be multiplied by both coverages. The adsorbate's atoms vibrate harmonically on a rigid slab, with imaginary modes and those under 50 cm⁻¹ raised to that, which understates the entropy of what is loosely bound. They leave out the layer's own vibrations and the entropy of its arrangements. The products apart have no energy here, so no rise to them is counted.", "°C": [200, 300, 400], "forward": {"rev-vdW-DF2_zero_point_change_to_the_top_eV": 0.0, "rev-vdW-DF2_prefactor_over_the_top_at_300_°C_per_s": "1.2e+12", "log10_rate_constant_per_s": {"rev-vdW-DF2": [11.9, 11.9, 12.0], "r²SCAN+rVV10": [12.5, 12.4, 12.4], "optB88-vdW": [11.9, 11.9, 11.9], "RPBE": [10.9, 11.1, 11.3], "range": [1.6, 1.3, 1.1], "range_without_RPBE": [0.6, 0.5, 0.5]}}, "from_the_gas": {"about": "Of an ideal gas that is trapped at every collision, and then either leaves or takes this step, on 15 sites a nm². It assumes a free way to where the path begins, which may be a ready hole in the layer, so the real chance may be orders of magnitude lower.", "collisions_per_site_and_s_at_10_Pa": [7300.0, 6600.0, 6100.0], "log10_chance_per_collision_if_the_way_in_is_free": {"rev-vdW-DF2": [0.0, 0.0, 0.0], "r²SCAN+rVV10": [0.0, 0.0, 0.0], "optB88-vdW": [0.0, 0.0, 0.0], "RPBE": [-11.5, -10.3, -9.5], "range": [11.5, 10.3, 9.5], "range_without_RPBE": [0.0, 0.0, 0.0]}}}, "in_rev-vdW-DF2": {"apart": {"Zn(C2H5)2*": "Zn to 2 Ir; Zn to a spectator's Cl"}, "along_the_path": {"before": {"eV_against_the_top_on_the_structures_mesh": -0.01, "parting_Zn1–C9_Å": 2.08, "bonded": "Zn to 2 Ir; Zn to a spectator's Cl"}, "top": {"eV_against_the_top_on_the_structures_mesh": 0.0, "parting_Zn1–C9_Å": 2.1, "bonded": "Zn to 2 Ir; Zn to a spectator's Cl"}, "after": {"eV_against_the_top_on_the_structures_mesh": -0.67, "parting_Zn1–C9_Å": 3.4, "bonded": "Zn to 2 Ir; C to 1 Ir; Zn to a spectator's Cl (×2)"}}, "at_the_top": {"bonds_to_the_slab_Å": {"Zn1–Ir(s)": [2.58, 2.58]}, "own_bonds_Å": {"Zn1–C2": 2.03, "C2–C5": 1.51, "Zn1–C9": 2.1, "C9–C12": 1.51}, "bader_charge_e": 0.47, "bader_charges_e": {"Zn1": 0.7, "C2": -0.22, "C5": 0.03, "C9": -0.23, "C12": 0.03}, "work_function_eV": {"the_layer_alone": 5.58, "with_it": 5.18}, "wavenumbers_cm-1": "8i 67 80 93 104 104 117 132 142 196 220 229 237 372 436 578 608 860 868 900 906 962 988 1054 1067 1189 1191 1343 1349 1389 1394 1416 1426 1431 1438 2893 2897 2960 2970 2973 2982 3005 3024 3050 3074", "to_the_nearest_spectators_Å": ["Zn1–Cl(l) 2.61", "H7–Cl(l) 2.73", "H11–Cl(l) 2.79"], "structure_Å": "Zn1 0.00 0.00 2.14; C2 0.44 -1.53 3.42; H3 1.25 -1.04 3.98; H4 0.86 -2.38 2.87; C5 -0.76 -1.90 4.26; H6 -0.46 -2.63 5.03; H7 -1.55 -2.38 3.67; H8 -1.20 -1.04 4.79; C9 -1.41 1.37 2.88; H10 -2.16 0.59 3.10; H11 -1.88 2.15 2.28; C12 -0.71 1.95 4.10; H13 -0.23 1.19 4.73; H14 0.05 2.69 3.82; H15 -1.46 2.47 4.72; Ir(s) -0.79 1.18 0.00; Ir(s) 0.58 -1.21 -0.06; Cl(l) 2.13 1.50 2.35; Cl(l) -3.50 -1.61 1.92; Cl(l) -3.10 4.64 1.97"}}, "notes": ["Where a top lies below the reactants or the products, the barrier is only the rise to the higher of those.", "In RPBE the reactant lies above the free molecule at this structure, so barriers and rates from that state mean little there."], "doubts": ["Some of these results are doubtful; see the notes after them."], "notes_on_the_results": {"doubts": ["In rev-vdW-DF2 3 of 5 starts of Zn(C2H5)2* didn't stay as they were. The lowest of those became Zn(C2H5)* + C2H5*, 0.66 eV below the given state, which may be short-lived.", "On PET-MAD 8 of 56 starts of Zn(C2H5)2* broke up, so it may split where it reaches the slab, as most of those starts put it in a ready hole in the layer. Its state is only the lowest that stayed whole.", "In rev-vdW-DF2 1 of 4 starts of Zn(C2H5)2* on the clean face didn't stay as they were. The lowest of those became Zn(C2H5)* + C2H5*, 0.65 eV below the given state, which may be short-lived.", "On PET-MAD 100 of 112 starts of Zn(C2H5)2* on the clean face broke up, so it may split as it lands. Its state is only the lowest that stayed whole."]}, "run_times": ["a search for a fragment's layers with the learned potential PET-MAD (112 atoms): 2,053 s on 16 vCPUs (AMD EPYC).", "anneals by molecular dynamics, and relaxations with a learned potential, and not DFT (103 atoms): 109 s on one shared H100.", "relaxations with a learned potential, and not DFT (103 atoms): 1 s on one shared H100.", "rev-vdW-DF2 relaxation of a slab in our DFT code, 4 runs (103 atoms): 81 to 131 s each on 16 vCPUs (AMD EPYC).", "rev-vdW-DF2 single point on a slab in our DFT code, with a search for lower electronic states, 4 runs (103 to 118 atoms): 47 to 1,068 s each on 16 vCPUs (AMD EPYC, Intel Xeon).", "a search for a fragment's poses with the learned potential PET-MAD (111 atoms): 2,425 s on 16 vCPUs (Intel Xeon).", "a search for a step's saddles with the learned potential PET-MAD, 2 runs (111 to 118 atoms): 3,277 to 3,638 s each on 16 vCPUs (Intel Xeon).", "a search for a fragment's poses among spectators with the learned potential PET-MAD (118 atoms): 1,415 s on 16 vCPUs (AMD EPYC).", "rev-vdW-DF2 search for a saddle and its ends in our DFT code, with the learned potential PET-MAD choosing the steps (118 atoms): 1,996 s on 16 vCPUs (Intel Xeon).", "r²SCAN+rVV10 single point on a slab in our DFT code, with a search for lower electronic states, 2 runs (103 to 118 atoms): 290 to 502 s each on 16 vCPUs (AMD EPYC, Intel Xeon).", "optB88-vdW single point on a slab in our DFT code, with a search for lower electronic states, 2 runs (103 to 118 atoms): 98 to 144 s each on 16 vCPUs (AMD EPYC).", "RPBE single point on a slab in our DFT code, with a search for lower electronic states, 2 runs (103 to 118 atoms): 77 to 153 s each on 16 vCPUs (Intel Xeon).", "rev-vdW-DF2 force constants of an adsorbate by finite differences in our DFT code, 3 runs (118 atoms): 791 to 1,120 s each on 16 vCPUs (AMD EPYC, Intel Xeon)."]}